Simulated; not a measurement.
{"formula": "CaFe2Cl8", "space_group": "C2/c", "property": "orbital make-up of the electronic states", "method": {"name": "r²SCAN+U+rVV10 (U = 2.5 eV on Fe), with Löwdin's projections of the states", "program": "our DFT code", "known_error": "In our tests on eleven compounds of Cr to Ni, VASP's U, which acts on other orbitals than our DFT code's, gave the d states 1 to 9 points more of the valence edge, in one made the lowest empty state another band's, and moved the d states' centre up by up to 0.4 eV and the anion's p down by up to 0.6 in the five where those were compared, while another choice of orbitals often changes a share by 10 to 60% of itself."}, "notes": ["Our DFT code projects the states on free atoms' orbitals, made orthogonal by Löwdin's method, and our own script averages over energy, so counts and shares are approximate.", "A shell's centre is the mean energy of the middle 80% of its filled states, over all its element's atoms, and its marks are the means around their 10% and 90% points. Its count includes its share of the bonds, so a formally empty shell has one too.", "Energies are from the valence-band top, and states are counted down to −12 eV, or −17 for Cl 3p. A shell may have gaps between its marks, so its centre is a mean and needn't be a level. Weight in a distant band can pull a mark far out, and the centre too.", "The U lowers the filled states of the shell that it acts on and raises the empty ones, so these figures depend on its size.", "The shares of the highest filled and the lowest empty state are means over any states that are degenerate with them. Those within 0.3 eV can differ, since a flatter band nearby can outweigh that state.", "The rest of the states lies in shells that aren't named, such as most elements' outer s, or in no orbital, as between the atoms. Most metals' empty p shells aren't projected on, so their neighbours' counts and shares take in part of that weight.", "The empty d shell of Ca is projected on for the shares, and not for the counts.", "The d shell of Ca is wide enough to take in part of the neighbours' states, so its weight in the filled states can be too high.", "The remaining notes are on the crystal's structure and ground state.", "In our tests on five chlorides and bromides, the gap in r²SCAN with a U was up to 1.5 eV too narrow.", "r²SCAN+U+rVV10 can choose the wrong magnetic order, or give one to a crystal that really has none."], "caution": "The crystal's structure or ground state is in some doubt; see the notes after the results.", "values": {"filled_shells": {"Fe 3d": {"electrons_per_atom": 5.8, "centre_eV": -5.16, "lower_mark_eV": -5.9, "upper_mark_eV": -1.3}, "Cl 3p": {"electrons_per_atom": 5.6, "centre_eV": -1.4, "lower_mark_eV": -2.9, "upper_mark_eV": -0.2}}, "shares_within_0.3_eV_of_the_valence_band_top_percent": {"Cl 3p": 94, "Fe 3d": 5, "the rest": 1}, "shares_within_0.3_eV_of_the_conduction_band_bottom_percent": {"Fe 3d": 79, "Cl 3p": 18, "Ca 3d": 1, "the rest": 2}, "shares_of_the_highest_filled_state_percent": {"Cl 3p": 92, "Fe 3d": 8, "the rest": 1}, "shares_of_the_lowest_empty_state_percent": {"Fe 3d": 82, "Cl 3p": 14, "Ca 3d": 2, "the rest": 2}}, "structure": {"cell": {"a": 17.661, "b": 7.603, "c": 12.302, "beta": 133.27}, "sites": [["Ca", "4e", 0, 0.0363, 0.25], ["Fe", "8f", 0.0953, 0.2711, 0.0364], ["Cl", "8f", 0.0681, 0.2318, 0.682], ["Cl", "8f", 0.098, 0.2791, 0.2206], ["Cl", "8f", 0.1648, 0.5067, 0.0403], ["Cl", "8f", 0.1709, 0.028, 0.0453]], "relaxed_in": "r²SCAN+U+rVV10 (U = 2.5 eV on Fe)", "starting_structure": "a calculated one from the Alexandria database"}, "ground_state": {"method": "r²SCAN+U+rVV10", "program": "our DFT code", "energy_above_hull_meV_per_atom": 53, "magnetic_order": "antiferromagnetic"}, "notes_on_the_results": {"notes": ["The remaining notes are on the crystal's structure and ground state.", "The crystal's relaxation moved far from the starting structure."]}, "run_times": {"this_property": ["Our DFT code, r²SCAN+U+rVV10 single point with density of states, 2 runs (22 atoms, 4×4×4 k-mesh, 9×9×9 k-mesh for the density of states, spin-polarised): 4.9 to 12 min each on 16 vCPUs.", "Of these, the runs added for the analysis of the shells (methods run: r²SCAN+U+rVV10) used 3.1 vCPU-hours.", "Of these, the runs added for the analysis of the band edges (methods run: r²SCAN+U+rVV10) used 78 vCPU-minutes.", "A calculation may also rest on runs that weren't added for it."]}}